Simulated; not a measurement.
{"formula": "CuSCN", "space_group": "P6_3mc", "property": "lattice thermal conductivity", "of": {"temperature_K": 600}, "method": {"name": "the phonons' Boltzmann equation with three-phonon, four-phonon and isotope scattering, and wave-like tunnelling between branches, on forces from r²SCAN", "program": "The DFT code, phono3py 4.13 and FourPhonon 1.3, with our own scripts for the force constants", "known_error": "In our tests near 300 K, some in PBEsol, crystals that were too anharmonic for this method or had imaginary modes came out at 0.3 to 4 times the measured value."}, "notes": ["The crystal is taken as perfectly ordered, and any mixing of its elements on one kind of site, as in a solid solution, would usually lower the conductivity, and greatly if their masses differ widely.", "Wavevectors q are in the reciprocal axes of the conventional cell.", "The remaining notes are on the crystal's structure and ground state.", "r²SCAN puts Cu's and Ag's filled d levels too high, so such a compound's gap is typically 0.6 to 1.1 eV too narrow, and can close."], "caution": "Some of these results are doubtful; see the notes after them.", "values": {"conductivity_W_per_m_K": null}, "structure": {"cell": {"a": 3.789, "c": 10.915}, "sites": [["Cu", "2b", "1/3", "2/3", 0], ["C", "2b", "1/3", "2/3", 0.2793], ["N", "2b", "1/3", "2/3", 0.1726], ["S", "2b", "1/3", "2/3", 0.4315]], "relaxed_in": "r²SCAN", "starting_structure": "a calculated one from the Materials Project"}, "ground_state": {"method": "r²SCAN", "program": "dft", "energy_above_hull_meV_per_atom": 286, "magnetic_order": "none"}, "notes_on_the_results": {"notes": ["The conductivity isn't settled, since at 600 K the calculated widths of its phonons are on average 27.8% of their frequencies, counting none as over 100%, and we trust this perturbation theory only up to 8%. Without four-phonon scattering, whose calculated rates are unsure once they are so high, the mean width would be 8.9%. The fitted force constants give no imaginary phonon.", "The solution itself came to 1.21 W/(m K), as a mean over directions. That and the figures below may be far off, and count as no values. In our tests, crystals that were too anharmonic mostly came out at 0.4 to 0.9 times their measured conductivities, but CuI at 4 times. The force constants were fitted to the forces in 108 randomly displaced supercells, with Born charges found by perturbation theory with r²SCAN.", "By direction, the solution came to 0.70 W/(m K) in the plane of a and b, and 2.21 along c.", "The heat capacity is 2.16 MJ/(m³ K). In displacements as large as classical thermal motion's, the cubic forces are 28% of the harmonic ones. The strongest bonds set that figure, which says little of a loosely held atom. Over all the modes, most of which carry little heat, the phonons' widths are on average 27.8% of their frequencies, and would be 8.9% without four-phonon scattering. Four-phonon collisions make 60% of the scattering of those that carry the heat.", "Half of the heat is carried by phonons below 53 cm⁻¹, and nine tenths below 108, in a spectrum that reaches 2203 and whose widest gap runs from 783 to 2168. Half is carried by free paths of over 3.8 nm, in modes that hold 1.4% of the heat capacity. Half is carried by phonons that are faster than 2.0 km/s, and half by those that live longer than 1.3 ps. These medians follow whichever modes still carry the heat, so more scattering can raise them. Those figures are of the mean over directions. In the worst one, half of the heat is carried by modes that hold 0.35% of the heat capacity, and the carriers' velocities have a median component that way of 1.5 km/s, and their lifetimes a median of 3.4 ps. In the best, those are 1.2%, 2.3 km/s and 0.87 ps.", "By frequency, in steps of 20 cm⁻¹ from zero, the shares of the heat are 17, 19, 24, 18, 10, 3, 4 and 2%, with 3% above 160. By branch, counted from the lowest at each wavevector, the first 6 carry 24, 19, 13, 13, 22 and 1%, and the other 18 together 8%.", "These are the 8 modes with the largest shares of the heat on this mesh of 1,445 wavevectors, each with its number of equivalent wavevectors, its frequency, speed and lifetime, and their joint share: branch 2 at q = (1/17, 0, 0), ×6, 12 cm⁻¹, 1.9 km/s, 55 ps, 6.6%; branch 1 at q = (1/17, 0, 0), ×6, 10 cm⁻¹, 1.7 km/s, 58 ps, 5.4%; branch 5 at q = (1/17, 0, 1/5), ×12, 54 cm⁻¹, 7.7 km/s, 1.0 ps, 3.4%; branch 2 at q = (1/17, 0, 1/5), ×12, 25 cm⁻¹, 3.3 km/s, 5.3 ps, 3.3%; branch 5 at q = (1/17, 1/17, 1/5), ×12, 59 cm⁻¹, 6.2 km/s, 1.6 ps, 2.7%; branch 5 at q = (0, 0, 1/5), ×2, 52 cm⁻¹, 8.2 km/s, 3.0 ps, 2.4%; branch 1 at q = (1/17, 0, 1/5), ×12, 16 cm⁻¹, 1.8 km/s, 11 ps, 2.1%; branch 1 at q = (1/17, 1/17, 1/5), ×12, 23 cm⁻¹, 1.9 km/s, 9.2 ps, 1.6%. The modes nearest Γ also stand for the longer waves that the mesh misses, so their shares, and those of the lowest frequencies, depend on the mesh. The four-phonon rates are sampled at random, so the lifetime and share of a mode that is scattered mostly that way can be far off.", "It would be 186% higher without four-phonon scattering, the same with one isotope of each element, and the same by relaxation times. The rise without four-phonon scattering is more than those collisions' share suggests, partly since it rests on modes with little other scattering, which are sampled coarsely. Tunnelling between modes gives 42% of it, or 0.51 W/(m K), which is left out of the shares of the heat above. Our own correction for the longest sound waves, which phono3py's mesh samples poorly, gives 6% of the conductivity. In grains of 100 nm, whose walls scatter every phonon, it is 1.12 W/(m K), or 93% as much. Of the heat in those grains, tunnelling aside, half is carried below 56 cm⁻¹ and nine tenths below 122, and the lowest three branches carry 52%. With the bulk crystal's tunnelling, the conductivity within such a grain is 0.59 W/(m K) along a, 0.59 along b and 2.16 along c. Tunnelling isn't calculated again for the mean values without four-phonon scattering, with one isotope of each element and in grains, but is held at 0.51 W/(m K).", "By the fitted force constants, the lowest optical mode at Γ is 29 cm⁻¹, moving the atoms mostly perpendicular to c, with 69% of its kinetic energy on Cu and 29% on S; and the lowest mode of the waves that double the cell, at A, is 22 cm⁻¹, moving the atoms mostly perpendicular to c, with 61% of its kinetic energy on Cu and 28% on S. Under 40 cm⁻¹ the fit can be off by tens of cm⁻¹, and can hide a weak instability.", "At 600 K its phonons are strongly damped. Heat then also shifts their frequencies, which is left out, and can change the value by a third or more. The widths and the four-phonon share may be too high, and the conductivity too low, since the crystal has stiff bonds, with phonons up to 2203 cm⁻¹, and where such bonds swing, as in a molecular ion, this method can overstate four-phonon scattering.", "A separate calculation of its harmonic spectrum, by frozen waves, found no imaginary mode at its own wavevectors."]}, "run_times": {"this_property": ["Drawing of randomly displaced supercells: 1 s on 4 vCPUs (AMD EPYC).", "r²SCAN single point, 112 runs: from 9 s (24 atoms, 2×2×2 k-mesh) to 34 s (40 atoms, 8 k-points) on 4 vCPUs (AMD EPYC), summing to 36 min.", "r²SCAN DFPT permittivity and Born charges with their ground state (8 atoms, 147 k-points, further k-points of its own for the field's response): 54 s on 4 vCPUs (Intel Xeon Platinum 8488C).", "phono3py and FourPhonon, phonon Boltzmann transport with three-phonon scattering and randomly sampled four-phonon processes, after a fit of force constants to given forces (8 atoms, 1,445 three-phonon q-points): 5.3 min on 16 vCPUs (AMD EPYC).", "Together these used 3.9 vCPU-hours."]}}